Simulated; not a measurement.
{"formula": "Zr5TaFe4", "space_group": "P4/mmm", "property": "altermagnetism and spin splitting", "method": {"name": "r²SCAN", "program": "dft", "known_error": "Its classing of a given order agreed with a second analysis for all 137 antiferromagnets in our tests, so it is as sure as the calculated order and structure."}, "notes": ["The values leave out spin–orbit coupling.", "The remaining notes are on the crystal's structure and ground state.", "r²SCAN puts the magnetic metals Cr, Fe and Co too low in energy beside many of their compounds, so one that has been made can seem unstable, most of all where that element is among its competing phases.", "r²SCAN can give a metal moments that are too large, or that the real one lacks, and can choose the wrong order."], "values": {"is_altermagnet": false, "largest_spin_moment_within_a_sphere_μB": 1.62}, "structure": {"cell": {"a": 3.209, "c": 16.589}, "sites": [["Zr", "1a", 0, 0, 0], ["Zr", "2g", 0, 0, 0.1898], ["Zr", "2g", 0, 0, 0.3799], ["Ta", "1d", 0.5, 0.5, 0.5], ["Fe", "2h", 0.5, 0.5, 0.0952], ["Fe", "2h", 0.5, 0.5, 0.2859]], "relaxed_in": "r²SCAN", "starting_structure": "a guess, made by putting other elements into a known structure and scaling its cell"}, "ground_state": {"method": "r²SCAN", "program": "dft", "energy_above_hull_meV_per_atom": 136, "magnetic_order": "antiferromagnetic"}, "notes_on_the_results": {"notes": ["In the calculated order, spins are opposed in all of the Fe1–Fe1 pairs at 3.16 Å and in all of the Fe1–Fe2 pairs at 3.16 Å. An element's sites are numbered as they come in the structure. The real crystal's pattern can be another.", "It isn't an altermagnet, since a translation takes one spin's atoms to the other's, which makes the two spins' bands the same at every k-point. None of the orders that were searched is one."]}}